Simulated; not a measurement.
{"formula": "FeCo14Ni", "space_group": "Amm2", "property": "electric field gradients and quadrupole couplings", "method": {"name": "r²SCAN", "program": "our DFT code", "known_error": "In our tests on 74 crystals, none a known magnet or with a U, 83 quadrupole couplings lay typically 10% from the measured ones, but small ones can be far off, and in four salts with nearly degenerate d orbitals Fe's Mössbauer splittings were mostly 1.6 to 3 times too large."}, "notes": ["The gradients are for atoms at rest. Vzz is the tensor's principal value of largest size. A coupling is the size of eQVzz/h, for the isotope's tabulated quadrupole moment Q (Stone, IAEA, INDC(NDS)-0833, 2021). A site's number counts its element's sites in the structure's order.", "The gradient at Ni is less sure than the known error says. In our repeats of gradients over 0.3 × 10²¹ V/m² that passed our other checks, our DFT code's and VASP's sizes differed by over a quarter at 17 of 48 sites of Ni and 12 of 44 of Ir, against 4% of all others.", "The gradients are those of the magnetic state, whose order, uneven filling of the orbitals or slight distortion can give a site a gradient or an asymmetry that the structure's symmetry forbids. Where it makes a site's atoms differ, the largest is given. An NQR line leaves out the hyperfine field of that order, which would split it.", "The remaining notes are on the crystal's structure and ground state.", "r²SCAN puts the magnetic metals Cr, Fe and Co too low in energy beside many of their compounds, so one that has been made can seem unstable, most of all where that element is among its competing phases.", "r²SCAN can give a metal moments that are too large, or that the real one lacks, and can choose the wrong order."], "caution": "Some of these results are doubtful; see the notes after them.", "structure": {"cell": {"a": 8.103, "b": 4.955, "c": 8.589}, "sites": [["Fe", "2a", 0, 0, 0], ["Co", "2b", 0.5, 0, 0.1672], ["Co", "2b", 0.5, 0, 0.6679], ["Co", "4c", 0.2434, 0, 0.3345], ["Co", "4c", 0.2568, 0, 0.8336], ["Co", "4d", 0, 0.2498, 0.2498], ["Co", "4e", 0.5, 0.2495, 0.9173], ["Co", "8f", 0.2521, 0.2452, 0.585], ["Ni", "2a", 0, 0, 0.5013]], "relaxed_in": "r²SCAN", "starting_structure": "a calculated one from the Alexandria database"}, "values": {"sites": {"Fe": {"Vzz_1e21_V_per_m2": 0.85, "asymmetry": 0.29}, "Co1": {"Vzz_1e21_V_per_m2": 0.82, "asymmetry": 0.84, "Vzz_axis": "along c", "isotope": "59Co", "quadrupole_coupling_size_MHz": 8.3, "highest_NQR_line_MHz": 1.64}, "Co2": {"Vzz_1e21_V_per_m2": 1.5, "asymmetry": 0.72, "Vzz_axis": "along a", "isotope": "59Co", "quadrupole_coupling_size_MHz": 15.2, "highest_NQR_line_MHz": 3.08}, "Co3": {"Vzz_1e21_V_per_m2": 1.08, "asymmetry": 0.22, "Vzz_axis": "at 34° to its shortest bond (to Ni)", "isotope": "59Co", "quadrupole_coupling_size_MHz": 11.0, "highest_NQR_line_MHz": 2.34}, "Co4": {"Vzz_1e21_V_per_m2": -0.91, "asymmetry": 0.57, "Vzz_axis": "at 20° to its shortest bond (to Co)", "isotope": "59Co", "quadrupole_coupling_size_MHz": 9.22, "highest_NQR_line_MHz": 1.91}, "Co5": {"Vzz_1e21_V_per_m2": -2.14, "asymmetry": 0.03, "Vzz_axis": "towards a neighbouring Fe", "isotope": "59Co", "quadrupole_coupling_size_MHz": 21.7, "highest_NQR_line_MHz": 4.66}, "Co6": {"Vzz_1e21_V_per_m2": -1.39, "asymmetry": 0.08, "Vzz_axis": "towards a neighbouring Co", "isotope": "59Co", "quadrupole_coupling_size_MHz": 14.1, "highest_NQR_line_MHz": 3.01}, "Co7": {"Vzz_1e21_V_per_m2": -1.67, "asymmetry": 0.9, "Vzz_axis": "along its bonds to Co and Fe", "isotope": "59Co", "quadrupole_coupling_size_MHz": 17.0, "highest_NQR_line_MHz": 3.32}, "Ni": {"Vzz_1e21_V_per_m2": 1.67, "asymmetry": 0.02, "isotope": "61Ni", "quadrupole_coupling_size_MHz": 6.53, "highest_NQR_line_MHz": 3.27}}}, "ground_state": {"method": "r²SCAN", "program": "our DFT code", "energy_above_hull_meV_per_atom": 39, "magnetic_order": "ferromagnetic"}, "notes_on_the_results": {"notes": ["By Löwdin's projections, Co2's d orbitals hold 7.78 electrons, and dxy + dx²−y² − (dxz + dyz)/2 − dz² is +0.06, with z along the axis of Vzz; Co5's d orbitals hold 7.78 electrons, and dxy + dx²−y² − (dxz + dyz)/2 − dz² is −0.08, with z along the axis of Vzz; Co7's d orbitals hold 7.78 electrons, and dxy + dx²−y² − (dxz + dyz)/2 − dz² is −0.05, with z along the axis of Vzz. These counts move charge from anions to cations, so they compare only between sites with like neighbours, and to about 0.03 electron. A positive imbalance makes Vzz more positive, but uneven p orbitals, which aren't counted, often outweigh it.", "At Fe and Ni, a coarser mesh of k-points may change the gradient by up to a quarter, or by 0.04 × 10²¹ V/m² where it is small.", "Where the asymmetry is near 1, Vzz's sign and axis say little."]}, "run_times": {"this_property": ["Our DFT code, r²SCAN single point with electric field gradients, 2 runs (16 atoms, spin-polarised): 2.9 min (480 k-points) and 4.8 min (1,080 k-points) on 16 vCPUs (AMD EPYC).", "Our DFT code, r²SCAN single point (16 atoms, 1,296 k-points, spin-polarised): 6.9 min on 16 vCPUs (AMD EPYC).", "Together these used 3.9 vCPU-hours."]}}